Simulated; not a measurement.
{"formula": "Zr4IrPt", "space_group": "P4/mcc", "property": "optical response and colour of a metal", "method": {"name": "r²SCAN", "program": "dft", "known_error": "In our tests on 21 metals, its reflectance near 633 nm missed the measured one by 4 percentage points in the median, but by 19 to 28 in copper, TiN and AuAl₂, and in an earlier test by 38 in VN."}, "notes": ["The spectrum is that of independent particles, without local fields or spin–orbit coupling. The free electrons' damping isn't calculated, but taken as 0.1 eV. The transitions between bands are smeared by 0.1 eV, and their lifetimes, which would smooth peaks and dips, are left out.", "A reflectance is a flat surface's at normal incidence, and the colour is that of its mirror reflection in daylight. They and ε are means over polarisations. The film is free-standing and has that mean ε, and the sunlight is AM1.5G. The sphere is far smaller than the wavelength, and a value for a range is a mean over photon energy.", "The lowest plasmon is taken as the first energy at which ε₁ rises through zero with an ε₂ under 2, or under 5 if that zero is sharp. The strongest peak of energy loss can lie far higher. Over 8 eV ε₁ often grazes zero, so the plasmon can be many eV wide, and another zero could have counted. Its energy hasn't been tested against measurement."], "structure": {"cell": {"a": 6.582, "c": 5.609}, "sites": [["Zr", "8m", 0.1599, 0.3311, 0], ["Ir", "2a", 0, 0, 0.25], ["Pt", "2c", 0.5, 0.5, 0.25]], "relaxed_in": "r²SCAN", "starting_structure": "a calculated one from the Alexandria database"}, "values": {"unscreened_plasma_energy_of_free_electrons_eV": 2.52, "least_unscreened_plasma_energy_over_polarisations_eV": 2.42, "polarisation_of_plasmon_and_onset": "along c", "lowest_plasmon_eV": 15.06, "interband_onset_eV": null, "reflectance_percent": {"450 nm": 50, "550 nm": 56, "633 nm": 60, "650 nm": 61}, "permittivity_at_633_nm": {"ε1": -5.3, "ε2": 22}, "interband_ε2": {"0.5 eV": 108, "0.75 eV": 74, "1 eV": 42, "1.25 eV": 39, "1.5 eV": 29, "2 eV": 21, "3 eV": 13, "5 eV": 11}, "plasmonic_quality_−ε1/ε2_at_633_nm": 0.24, "colour_CIELAB": {"L*": 80, "a*": 2, "b*": 5, "C*": 5}, "sunlight_absorbed_by_an_opaque_piece_percent": 38, "daylight_through_a_10_nm_film_percent": 24, "width_of_hyperbolic_range_eV": 0.0, "absorption_of_a_small_sphere_in_water_um2_per_um3": {"400 to 700 nm": 15, "700 to 1350 nm": 4.4}, "mean_interband_ε2_from_800_to_2500_nm": 54}, "ground_state": {"method": "r²SCAN", "program": "dft", "energy_above_hull_meV_per_atom": 20, "magnetic_order": "none"}, "notes_on_the_results": {"notes": ["The free electrons' plasma energy is 2.52 eV (2.4 across c and 2.7 along c). The plasmon is given for light polarised along c, where the crystal conducts best. That polarisation's ε₁ first rises through zero at 1.00 eV, but with an ε₂ of 39 that is too damped to count as a plasmon. The lowest zero that is sharp, or has little loss, is the plasmon at 15.06 eV.", "Up to 8 eV, the mean ε₂ of the transitions between bands has a local peak of 6.4 at 7.2 eV. For light polarised along c, the ε₂ of the transitions between bands is already over 1 at 0.3 eV, the lowest energy that is looked at, so no onset is given. A clear window, in which it stays under 1 just above the plasmon, is looked for only where the plasmon lies under 5 eV.", "At 633 nm, depending on the polarisation, it reflects 59% across c and 62% along c, a contrast of 4 points by the unrounded values.", "The absorption of a small sphere of it in water has no strong, clear peak between 0.5 and 5 eV, but rises to 48 μm² per μm³ by 5 eV. The sphere's plasmon needs ε₁ near −3.5 and a small ε₂.", "From 2.55 eV to 3.39 eV, ε₁ is negative for one polarisation and positive for another, and that is the widest of several such stretches. But to count as hyperbolic it has to be larger in size than ε₂ in both, and no such range is 0.05 eV wide. Within that stretch it comes nearest at 3.08 eV, where ε is −2.1 + 12i across c and 2.3 + 14i along c."]}, "run_times": {"this_property": ["r²SCAN single point with independent-particle optics (12 atoms, 250 k-points, 214 bands, k·p interpolation between the k-points): 2.1 min on 4 vCPUs (AMD EPYC)."]}}